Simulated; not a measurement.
{"formula": "HfTiIrCu", "space_group": "F-43m", "property": "orbital make-up of the electronic states", "method": {"name": "r²SCAN, with Löwdin's projections of the states", "program": "our DFT code", "known_error": "In our tests on 61 crystals, our DFT code and VASP agreed within 0.05 eV on a centre and 1 point on a share nine times in ten, but another choice of orbitals often changes a share by 10 to 60% of itself, and typically moves a centre by 0.1 eV, or by 0.3 for an early metal's d and 0.7 for a metal's p."}, "notes": ["Our DFT code projects the states on free atoms' orbitals, made orthogonal by Löwdin's method, and our own script averages over energy, so counts and shares are approximate.", "A shell's centre is the mean energy of the middle 80% of its filled states, over all its element's atoms, and its marks are the means around their 10% and 90% points. Its count includes its share of the bonds, so a formally empty shell has one too.", "Energies are from the Fermi level, and states are counted down to −12 eV, or −17 for Hf 5d and Ti 3d. A shell may have gaps between its marks, so its centre is a mean and needn't be a level. Weight in a distant band can pull a mark far out, and the centre too.", "Densities of states are of both spins, and are converged to about 5%, except beside narrow peaks and in dips. Those at the Fermi level are averaged over about 0.1 eV, so beside a steep edge they take in its tail.", "The rest of the states lies in shells that aren't named, such as most elements' outer s, or in no orbital, as between the atoms. Most metals' empty p shells aren't projected on, so their neighbours' counts and shares take in part of that weight.", "These states are calculated without spin–orbit coupling, which would split Hf 5d and Ir 5d."], "caution": "The crystal's structure or ground state is in some doubt; see the notes after the results.", "values": {"filled_shells": {"Hf 5d": {"electrons_per_atom": 3.1, "centre_eV": -3.13, "lower_mark_eV": -5.3, "upper_mark_eV": -0.5}, "Ti 3d": {"electrons_per_atom": 2.8, "centre_eV": -2.24, "lower_mark_eV": -4.9, "upper_mark_eV": -0.2}, "Ir 5d": {"electrons_per_atom": 7.9, "centre_eV": -3.73, "lower_mark_eV": -5.0, "upper_mark_eV": -2.3}, "Cu 3d": {"electrons_per_atom": 9.7, "centre_eV": -3.52, "lower_mark_eV": -4.5, "upper_mark_eV": -2.5}}, "states_at_the_fermi_level_per_eV_per_atom": 0.85, "mean_states_per_eV_per_atom_in_ranges_from_the_fermi_level": {"−1.5 to 0 eV": 0.61, "−0.3 to 0 eV": 0.87, "0 to 0.3 eV": 0.59, "0 to 1.5 eV": 1.2}, "shares_at_the_fermi_level_percent": {"Ti 3d": 46, "Hf 5d": 21, "Ir 5d": 11, "Cu 3d": 6, "the rest": 17}, "states_at_the_fermi_level_per_eV_per_atom_of_its_element": {"Hf 5d": 0.71, "Ti 3d": 1.54, "Ir 5d": 0.37, "Cu 3d": 0.19}}, "structure": {"cell": {"a": 6.341}, "sites": [["Hf", "4a", 0, 0, 0], ["Ti", "4b", 0.5, 0.5, 0.5], ["Ir", "4c", 0.25, 0.25, 0.25], ["Cu", "4d", 0.75, 0.75, 0.75]], "relaxed_in": "r²SCAN", "starting_structure": "a calculated one from the Alexandria database"}, "ground_state": {"method": "r²SCAN", "program": "our DFT code", "energy_above_hull_meV_per_atom": 94, "magnetic_order": "ferromagnetic", "kind_of_order_is_decided_in_this_method": false}, "notes_on_the_results": {"notes": ["Within 1.5 eV of the Fermi level the density of states, per eV and atom and averaged over about 0.1 eV, is highest (1.85) at +1.10 eV. It stays above half of that from +0.43 to +1.33 eV. Within 1.5 eV of the Fermi level it is lowest (0.36) at the lower end of that range.", "The remaining notes are on the crystal's structure and ground state.", "The magnetic order is undecided, since the lowest states are too close to rank with confidence. DFT often gives a metal weak moments that the real one lacks, so this one's may not be real."]}, "run_times": {"this_property": ["Our DFT code, r²SCAN single point with density of states, 3 runs (4 atoms, 18×18×18 k-mesh for the density of states, spin-polarised): from 53 s (10×10×10 k-mesh) to 2.1 min (15×15×15 k-mesh) on 4 vCPUs (AMD EPYC), summing to 4.0 min."]}}